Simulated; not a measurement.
{"material": "amorphous SiO₂/largely crystalline HfO₂ with an oxide layer of 75% P and 25% Zr", "family": "dipole layers between amorphous silica and largely crystalline hafnia", "design": {"dopant": "Zr", "codopant": "P", "share": 75}, "added_cations_1e14_per_cm2": {"P": 5.44, "Zr": 1.81}, "method": "Learned potentials made this structure. NEP89 quenched the two films, and PET-MAD relaxed them, and then, with every mass set to 25 u, melted the middle of the stack at 5000 K, held it at 3200 K for 4.5 ps, cooled it to 1400 K in 9 ps and then to 100 K, and relaxed it. r²SCAN at 500 eV (PAW, Γ point, dipole correction) then relaxed it for up to 12 steps, towards 0.12 eV/Å. Atoms tagged 0 stayed where the potentials put them, and those tagged 2 moved as one body. The undoped stacks' and crystalline oxides' values were calculated beforehand in the DFT code, with the same PAW files. A threshold shift is the vacuum step of a blank, which is the same stack with a layer of HfO₂, less this stack's. In trials with P alone, no chain of bonds joined the silica to the hafnia in 3 of 16 cells. The shift of such a cell is that of two separate faces with the oxide between them, and not of a bonded gate stack.", "check_against_measurements": "This method missed its check: for six elements, differences between mean shifts were 0.32 V off, where 0.25 was allowed and predicting no change gives 0.44. That supports a large change's direction, and not its size. The other quantities are unchecked. No measured shift was compared for P. No measured shift was compared for Zr.", "limits": "There is no silicon channel, gate metal or fixed charge, and the layer was put at the interface by hand. The potentials have no explicit long-range electrostatics. PET-MAD's energies favour large dipoles more than r²SCAN's do, so it probably exaggerates differences between layers. The slab's free faces can set its gap. The melt's height is fixed by an assumed volume for each oxide, which the added thickness mostly repeats.", "note": "This is one small glass. Its step scatters from glass to glass by 0.6 to 1.2 V, depending on the layer, so only the mean of many is a prediction. A state's shares are as the DFT code divides it among the atoms, and another division would give other shares.", "zero_of_the_shifts": "The blank only adds HfO₂ to HfO₂, which should shift nothing, yet its vacuum step lies 0.26 ± 0.05 V from that of the stack with no layer, for an unknown cause. So the zero of these shifts is unsure by about that much, and those from the blank were mostly more negative than the measured ones.", "threshold_shift_of_all_cells_V": {"mean": -0.471, "standard_error": 0.108, "cells": 128, "mean_from_the_stack_with_no_layer": -0.206}, "r2SCAN": {"vacuum_step_hafnia_less_silica_eV": -0.324, "slab_gap_eV": 4.176, "highest_filled_state_shares": {"O": 0.95, "Si": 0.0, "Hf": 0.04, "P": 0.0, "Zr": 0.0}, "lowest_empty_state_shares": {"O": 0.31, "Si": 0.02, "Hf": 0.0, "P": 0.02, "Zr": 0.64}, "threshold_shift_V": -0.641, "largest_force_left_eV_per_angstrom": 0.117, "dopants": {"P": {"effective_coordination_number": 3.89, "oxygen_bond_angstrom": 1.531, "share_of_its_oxygens_on_Si": 0.18, "share_of_its_oxygens_on_Hf": 0.45}, "Zr": {"effective_coordination_number": 5.32, "oxygen_bond_angstrom": 2.088, "share_of_its_oxygens_on_Si": 0.4, "share_of_its_oxygens_on_Hf": 0.0}}, "Si_O_Si_bridges": 44, "oxygens_on_one_Si": 8, "O_O_bonds": 0}, "HSE06_on_that_structure": {"vacuum_step_hafnia_less_silica_eV": -0.389, "slab_gap_eV": 5.223}, "structure_from_the_learned_potentials": {"cell_angstrom": [10.5, 10.5, 30.0], "elements": "O Si Si Si O O O Si O O O O O O O Si O O Si Si O O Si O O Si O O Si O Si O Si O Si O O O Si O O O O O Si Si O O O Si O O O O Si O O Si O O O O O Si O Si O Si Si Si O O O O Hf O O O Hf Hf O Hf O Hf Hf O O Hf O O O O Hf O O O O Hf Hf O O O Hf O O Hf O O O O Hf O Hf Hf O O Hf Hf Hf O O O O O O O O O Hf O O Hf Hf Hf Hf O O O O Hf O O O O O P O P O P O O O O O P O Zr O O O O P O O O O Zr O O P", "tags": "000101011001010100111011011100010111100000010000100101010111101011000101121212111112222212121112122222221121222112121211212212111121221211222111111111111111111111111111111", "positions_angstrom": [[7.743, 0.365, 5.685], [9.655, 6.299, 8.304], [7.18, 1.645, 6.56], [9.201, 6.282, 11.354], [1.966, 5.513, 5.887], [2.666, 3.4, 9.927], [10.245, 7.582, 7.519], [2.875, 9.628, 10.324], [3.308, 0.696, 10.57], [6.762, 8.245, 5.49], [7.498, 1.3, 8.138], [9.584, 0.326, 10.135], [8.402, 5.485, 7.653], [6.369, 9.29, 12.475], [0.429, 5.288, 8.225], [8.366, 0.383, 11.205], [3.124, 0.401, 6.911], [3.268, 7.054, 7.649], [0.428, 9.1, 14.83], [2.595, 2.122, 10.983], [8.794, 4.73, 11.686], [9.973, 4.476, 5.933], [4.214, 6.046, 11.488], [5.227, 7.069, 12.242], [5.882, 6.712, 7.478], [1.445, 7.586, 12.156], [8.203, 7.265, 12.172], [7.159, 10.286, 10.278], [1.796, 0.036, 7.781], [5.55, 1.588, 6.36], [4.544, 6.226, 8.236], [9.731, 8.37, 15.678], [3.195, 3.532, 8.328], [9.12, 6.641, 9.779], [9.278, 3.172, 11.696], [8.168, 1.924, 11.74], [1.104, 1.507, 11.232], [1.057, 1.199, 8.676], [6.973, 10.341, 8.687], [4.412, 6.795, 5.351], [4.245, 4.676, 7.853], [9.366, 8.758, 5.499], [4.045, 2.17, 8.436], [4.628, 4.619, 12.117], [7.913, 9.271, 6.08], [8.308, 4.665, 6.256], [7.144, 5.593, 5.452], [2.264, 9.379, 8.827], [2.925, 2.617, 12.469], [2.872, 6.86, 6.071], [5.365, 10.351, 8.329], [4.485, 6.202, 9.875], [7.734, 9.245, 7.728], [4.299, 8.905, 10.66], [6.051, 6.814, 5.866], [9.909, 2.964, 10.171], [7.751, 3.126, 6.23], [7.779, 8.636, 12.905], [10.47, 0.12, 14.556], [1.75, 8.924, 11.277], [0.939, 8.177, 13.598], [1.903, 3.441, 7.316], [0.23, 6.613, 11.734], [0.908, 4.65, 6.793], [2.736, 6.59, 11.982], [4.977, 8.638, 12.099], [0.64, 10.018, 6.81], [0.274, 8.526, 6.319], [4.538, 0.976, 7.478], [0.132, 1.521, 9.942], [1.712, 7.989, 5.681], [8.743, 9.857, 12.42], [0.702, 2.448, 18.666], [2.349, 5.933, 22.828], [10.027, 2.447, 20.592], [10.322, 2.437, 22.621], [1.094, 9.378, 19.065], [2.35, 9.433, 22.831], [5.122, 2.517, 20.489], [4.911, 5.983, 20.485], [6.331, 9.472, 18.891], [10.08, 5.932, 20.466], [8.763, 5.956, 18.918], [3.816, 9.432, 24.228], [6.48, 0.689, 23.126], [7.595, 2.44, 22.829], [5.067, 5.938, 22.644], [6.48, 7.687, 23.126], [3.927, 4.725, 15.13], [5.11, 0.686, 24.601], [6.662, 2.338, 19.171], [7.926, 4.189, 24.645], [10.054, 9.443, 20.382], [3.812, 4.261, 20.79], [3.359, 2.368, 19.336], [7.592, 9.438, 22.831], [3.804, 7.766, 20.639], [3.815, 2.431, 24.228], [9.072, 2.437, 24.209], [10.365, 7.687, 24.576], [7.924, 0.69, 24.644], [10.321, 5.936, 22.621], [3.814, 5.932, 24.226], [5.067, 9.437, 22.645], [1.041, 5.969, 19.079], [7.667, 0.46, 18.285], [2.667, 7.681, 24.644], [8.932, 4.088, 20.578], [2.668, 4.182, 24.644], [5.111, 7.683, 24.601], [1.236, 0.682, 23.109], [9.547, 1.004, 17.496], [2.278, 7.622, 19.346], [1.236, 4.182, 23.106], [3.563, 10.321, 19.989], [2.667, 0.682, 24.649], [7.47, 4.324, 19.007], [9.072, 5.936, 24.209], [2.395, 4.288, 19.34], [3.501, 5.946, 18.975], [10.366, 4.184, 24.577], [6.286, 4.222, 20.904], [10.363, 0.687, 24.577], [5.111, 4.186, 24.602], [6.245, 5.984, 18.985], [5.068, 2.439, 22.645], [8.92, 0.841, 20.158], [6.341, 7.666, 20.944], [2.112, 0.737, 19.199], [4.546, 2.884, 16.744], [2.35, 2.431, 22.83], [7.606, 7.634, 19.104], [1.235, 7.683, 23.106], [9.071, 9.436, 24.209], [5.173, 9.398, 20.548], [7.594, 5.937, 22.829], [9.108, 3.429, 17.91], [1.008, 4.089, 20.907], [7.926, 7.687, 24.643], [6.48, 4.188, 23.127], [10.321, 9.437, 22.621], [8.837, 9.254, 18.773], [8.996, 7.696, 20.697], [5.964, 0.712, 21.084], [6.686, 1.598, 16.713], [8.182, 8.554, 15.954], [6.127, 3.165, 14.796], [10.111, 2.403, 17.452], [2.702, 2.726, 15.077], [2.846, 9.558, 16.644], [7.695, 7.503, 16.911], [3.954, 9.226, 13.237], [2.434, 4.139, 17.208], [0.948, 0.802, 20.923], [4.758, 1.098, 13.837], [3.786, 10.497, 14.113], [1.004, 7.676, 20.988], [4.426, 3.336, 13.6], [10.22, 2.924, 13.01], [2.338, 0.37, 13.962], [7.624, 8.319, 14.492], [7.8, 9.936, 16.387], [6.141, 2.94, 16.317], [0.235, 2.653, 16.08], [2.436, 0.422, 17.173], [3.319, 8.559, 17.657], [3.999, 9.876, 15.582], [0.873, 1.869, 14.251], [1.677, 8.921, 15.881], [6.688, 4.13, 17.057], [3.338, 3.704, 16.114]]}, "structure_after_r2SCAN": {"cell_angstrom": [10.5, 10.5, 30.0], "elements": "O Si Si Si O O O Si O O O O O O O Si O O Si Si O O Si O O Si O O Si O Si O Si O Si O O O Si O O O O O Si Si O O O Si O O O O Si O O Si O O O O O Si O Si O Si Si Si O O O O Hf O O O Hf Hf O Hf O Hf Hf O O Hf O O O O Hf O O O O Hf Hf O O O Hf O O Hf O O O O Hf O Hf Hf O O Hf Hf Hf O O O O O O O O O Hf O O Hf Hf Hf Hf O O O O Hf O O O O O P O P O P O O O O O P O Zr O O O O P O O O O Zr O O P", "tags": "000101011001010100111011011100010111100000010000100101010111101011000101121212111112222212121112122222221121222112121211212212111121221211222111111111111111111111111111111", "positions_angstrom": [[7.743, 0.365, 5.685], [9.655, 6.299, 8.304], [7.18, 1.645, 6.56], [9.283, 6.328, 11.348], [1.966, 5.513, 5.887], [2.656, 3.406, 9.913], [10.245, 7.582, 7.519], [2.947, 9.638, 10.304], [3.339, 0.719, 10.581], [6.762, 8.245, 5.49], [7.498, 1.3, 8.138], [9.564, 0.394, 10.061], [8.402, 5.485, 7.653], [6.478, 9.275, 12.44], [0.429, 5.288, 8.225], [8.385, 0.468, 11.168], [3.124, 0.401, 6.911], [3.268, 7.054, 7.649], [0.7, 9.29, 14.742], [2.598, 2.139, 10.982], [8.832, 4.792, 11.65], [9.973, 4.476, 5.933], [4.272, 6.049, 11.447], [5.309, 7.058, 12.176], [5.882, 6.712, 7.478], [1.545, 7.59, 12.153], [8.312, 7.334, 12.146], [7.16, 10.344, 10.276], [1.796, 0.036, 7.781], [5.55, 1.588, 6.36], [4.544, 6.226, 8.236], [10.014, 8.613, 15.638], [3.195, 3.532, 8.328], [9.161, 6.675, 9.773], [9.346, 3.248, 11.662], [8.214, 2.014, 11.691], [1.122, 1.482, 11.226], [1.057, 1.199, 8.676], [6.973, 10.341, 8.687], [4.412, 6.795, 5.351], [4.245, 4.676, 7.853], [9.366, 8.758, 5.499], [4.045, 2.17, 8.436], [4.728, 4.577, 11.904], [7.913, 9.271, 6.08], [8.308, 4.665, 6.256], [7.144, 5.593, 5.452], [2.264, 9.379, 8.827], [2.884, 2.715, 12.462], [2.872, 6.86, 6.071], [5.365, 10.351, 8.329], [4.5, 6.257, 9.845], [7.734, 9.245, 7.728], [4.398, 8.933, 10.587], [6.051, 6.814, 5.866], [9.983, 3.018, 10.14], [7.751, 3.126, 6.23], [7.92, 8.715, 12.86], [10.745, 0.298, 14.392], [1.858, 8.904, 11.253], [1.104, 8.229, 13.58], [1.903, 3.441, 7.316], [0.316, 6.637, 11.722], [0.908, 4.65, 6.793], [2.816, 6.565, 11.992], [5.1, 8.63, 12.014], [0.64, 10.018, 6.81], [0.274, 8.526, 6.319], [4.538, 0.976, 7.478], [0.152, 1.553, 9.935], [1.712, 7.989, 5.681], [8.831, 9.959, 12.359], [1.053, 2.754, 18.444], [2.737, 6.268, 22.606], [10.397, 2.765, 20.384], [10.71, 2.773, 22.4], [1.474, 9.7, 18.857], [2.738, 9.769, 22.609], [5.501, 2.845, 20.274], [5.288, 6.3, 20.269], [6.702, 9.795, 18.694], [10.466, 6.246, 20.25], [9.143, 6.286, 18.722], [4.203, 9.767, 24.007], [6.868, 1.024, 22.905], [7.983, 2.775, 22.608], [5.455, 6.273, 22.423], [6.868, 8.022, 22.905], [4.16, 4.874, 14.83], [5.498, 1.021, 24.38], [7.038, 2.682, 18.944], [8.313, 4.524, 24.424], [10.442, 9.76, 20.177], [4.188, 4.581, 20.579], [3.723, 2.696, 19.124], [7.98, 9.774, 22.61], [4.188, 8.096, 20.405], [4.203, 2.767, 24.007], [9.46, 2.772, 23.988], [10.752, 8.023, 24.354], [8.312, 1.025, 24.422], [10.708, 6.272, 22.4], [4.202, 6.267, 24.005], [5.455, 9.773, 22.424], [1.411, 6.292, 18.857], [8.014, 0.78, 18.104], [3.055, 8.017, 24.423], [9.307, 4.397, 20.33], [3.055, 4.518, 24.423], [5.498, 8.019, 24.38], [1.623, 1.018, 22.888], [9.882, 1.311, 17.291], [2.653, 7.932, 19.138], [1.623, 4.517, 22.885], [3.951, 10.668, 19.764], [3.055, 1.017, 24.428], [7.851, 4.655, 18.76], [9.46, 6.271, 23.987], [2.771, 4.608, 19.132], [3.873, 6.254, 18.763], [10.753, 4.519, 24.356], [6.667, 4.546, 20.678], [10.75, 1.022, 24.355], [5.498, 4.521, 24.381], [6.618, 6.29, 18.772], [5.456, 2.774, 22.424], [9.289, 1.166, 19.962], [6.715, 7.995, 20.734], [2.486, 1.067, 18.992], [4.914, 3.246, 16.619], [2.738, 2.766, 22.609], [7.979, 7.955, 18.961], [1.622, 8.018, 22.885], [9.459, 9.772, 23.988], [5.543, 9.737, 20.34], [7.982, 6.273, 22.608], [9.476, 3.753, 17.648], [1.382, 4.417, 20.687], [8.313, 8.022, 24.422], [6.868, 4.523, 22.906], [10.708, 9.772, 22.4], [9.207, 9.574, 18.59], [9.389, 8.014, 20.518], [6.358, 1.047, 20.858], [7.025, 1.892, 16.524], [8.469, 8.811, 15.866], [6.361, 3.332, 14.578], [10.464, 2.7, 17.233], [3.085, 2.797, 14.994], [3.177, 9.824, 16.472], [7.97, 7.782, 16.83], [4.088, 9.254, 13.136], [2.758, 4.429, 16.984], [1.329, 1.125, 20.704], [4.987, 1.159, 13.479], [4.015, 10.596, 13.904], [1.388, 8.0, 20.769], [4.637, 3.354, 13.437], [10.337, 3.037, 12.924], [2.576, 0.481, 13.802], [7.895, 8.467, 14.444], [8.099, 10.212, 16.219], [6.481, 3.227, 16.113], [0.605, 2.907, 15.862], [2.786, 0.697, 16.97], [3.703, 8.842, 17.471], [4.322, 10.109, 15.389], [1.158, 2.045, 14.058], [1.996, 9.161, 15.746], [7.094, 4.442, 16.755], [3.658, 3.919, 15.923]]}, "run_times": ["melt and quench of 2 cells with the learned potential PET-MAD, 64 runs (171 atoms): 2,041 to 5,690 s each on 4 vCPUs (AMD EPYC, Intel Xeon).", "r²SCAN relaxation, 128 runs (171 atoms): 149 to 889 s each on 16 vCPUs (AMD EPYC, Intel Xeon).", "HSE06 single point, 4 runs (171 atoms): 454 to 640 s each on 16 vCPUs (AMD EPYC, Intel Xeon)."]}